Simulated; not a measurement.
{"formula": "CoNi12Ga3", "space_group": "P4/mmm", "property": "magnetic ground state among collinear orders", "method": {"name": "r²SCAN", "program": "dft", "known_error": "On metals of V to Ni other than oxides and halides in our tests, it told rightly whether a magnet has a net moment or is an antiferromagnet in 82 of 96, made strong magnets' net moments 14% too large on average, and gave moments to 13 of 22 that have no magnetic order. Its competing phases and elements may have used any of our builds. Put on one zero, their energies agreed within 0.13 meV per atom in nine of ten, but about one magnetic run in fifty ended in another state."}, "notes": ["The moments are spins alone, and a site's is that within a sphere whose radius is about 0.4 of its atom's shortest bond.", "A label such as Ni1 counts that element's sites, in the structure's order.", "Moments that are too large can reverse the polarisation's sign, as they do in iron.", "r²SCAN puts the magnetic metals Cr, Fe and Co too low in energy beside many of their compounds, so one that has been made can seem unstable, most of all where that element is among its competing phases.", "In our tests r²SCAN made most magnetic metals' net moments too large, a few by over half. A weak moment can be several times too large, and even a large one may not be real."], "caution": "Some of these results are doubtful; see the notes after them.", "structure": {"cell": {"a": 3.523, "c": 14.133}, "sites": [["Co", "1a", 0, 0, 0], ["Ni", "1c", 0.5, 0.5, 0], ["Ni", "1d", 0.5, 0.5, 0.5], ["Ni", "2h", 0.5, 0.5, 0.248], ["Ni", "4i", 0, 0.5, 0.1214], ["Ni", "4i", 0, 0.5, 0.374], ["Ga", "1b", 0, 0, 0.5], ["Ga", "2g", 0, 0, 0.2492]], "relaxed_in": "r²SCAN", "starting_structure": "a calculated one from the Alexandria database"}, "values": {"magnetic_order": "ferromagnetic", "kind_of_order_is_decided_in_this_method": true, "net_moment_μB_per_formula_unit": 7.28, "magnetisation_T": 0.48, "site_moments_μB": {"Co": 2.1, "Ni1": 0.8, "Ni2": 0.38, "Ni3": 0.4, "Ni4": 0.66, "Ni5": 0.36, "Ga1": -0.03, "Ga2": -0.03}, "spin_polarisation_at_fermi_level_percent": -58, "list_of_orders": [{"order": "parallel spins", "energy_meV_per_magnetic_atom": 0}, {"order": "spins opposed in none of the Co–Ni1 pairs at 2.49 Å, none of the Co–Co pairs at 3.52 Å and all at 14.13 Å", "energy_meV_per_magnetic_atom": 14.2}, {"order": "spins opposed in half of the Co–Ni1 pairs at 2.49 Å, all of the Co–Co pairs at 3.52 Å and all at 14.13 Å (0.6 μB on Ni)", "energy_meV_per_magnetic_atom": 53}]}, "ground_state": {"method": "r²SCAN", "program": "dft", "energy_above_hull_meV_per_atom": 3}, "notes_on_the_results": {"notes": ["By their coarse meshes of k-points, the list's energies can be several meV off.", "The polarisation is averaged over about 0.1 eV, and is negative since it favours the minority spin.", "This is the lowest state found from 12 collinear starts. The list's distances and energies, per magnetic atom, are from rougher runs with fewer k-points, on the structure relaxed from parallel spins. With the two compared states relaxed and with the full k-points, the best other state lies 12.4 meV per magnetic atom higher. The list leaves out further states, from +75 up. The atoms that count as magnetic here are all of the Co and 5/12 of the Ni."]}}